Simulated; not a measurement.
{"series": "H in the O vacancy → the vacancy + H on a nearby anion, in a cell of charge +1, at the vacancy that O125 leaves in a stack of amorphous HfO₂ on amorphous InGa₃Zn₂O₈, and in stacks made from the same glass, by the channel's share of In among In and Ga", "what_changes": "the channel's share of In among In and Ga, and with it the glass's own bonds and built-in field, as it rearranged when its cations were replaced. So a change between members is partly an accident of this small cell, and needn't have the sign of the mean over a film", "about": "These values are gathered from the members' own records, and the series may have further members that aren't given here. A pair of members is compared in the methods that have both. The methods disagree on it if two put it in opposite orders, each by more than any stated margin, and it's otherwise too close to tell if one is within that margin. Signs are counted likewise. A percentage is null where the mean size is within the margin. Agreement between methods doesn't show that they're right.", "quantities": [{"quantity": "the barrier from the start, in eV", "methods_and_checks": ["Plane-wave PAW DFT, with waves that fade out about a cutoff of 510 eV and end at 561, the one k-point (¼, ¼, ¼) and 0.01 eV of Gaussian smearing. A learned potential proposed each route, and r²SCAN and HSE06 each relaxed its ends and its elastic band, unless a member's note says otherwise. The other hybrids are single points on HSE06's path, and the other functionals on r²SCAN's. Each member has its own lowest route, so the partner atoms can differ, as well as what the series changes. A route has a start and an end. Each is this route's own local minimum, with the reactants or the products side by side, and their lowest form can lie well under it. Against 10 measured activation energies of H₂'s reaction with dangling bonds and of the H's loss, with zero-point terms, HSE06 was 0.35 eV off on average (16% of their size). That missed our marks, but beat predicting no change between like cases. The others' mean misses were: HISS 0.36 eV (17%), r²SCAN 0.39 eV (18%). At the Si and Ge of a channel, its barriers counted from H₂ in the gas were on average 0.33 eV too low (21%), and its energies to free an H atom 0.48 eV too high (18%). Some of the measured barriers count from H₂ dissolved in the oxide, which could move that first error by 0.1 eV (6%) either way. Those are all in Si, SiGe, SiC or SiO₂, and no other material's, passivant's or step's energy was checked."], "members": [{"member": "25%: a vacancy of O, with amorphous InGa₃Zn₂O₈", "note": "In r²SCAN another route's end, with the products placed otherwise, lies 1.14 eV under this one's, so the barrier from there is that much higher.", "HSE06": 1.41, "HISS": 1.54, "r²SCAN": 1.43}, {"member": "50%: a vacancy of O, with amorphous InGaZnO₄", "note": "In r²SCAN the program warned that an end may lie above its minimum, which would make the barrier from it too low. In r²SCAN another route's end, with the products placed otherwise, lies 0.83 eV under this one's, so the barrier from there is that much higher. The two paths differ in whether O106–Hf162 and Zn43–O181 change, so some of the functionals' spread may come from that.", "HSE06": 1.28, "HISS": 1.43, "r²SCAN": 1.28}, {"member": "75%: a vacancy of O, with amorphous In₃GaZn₂O₈", "note": "In r²SCAN another route's start, with the reactants placed otherwise, lies 0.11 eV under this one's, so the barrier from there is that much higher. In r²SCAN another route's end, with the products placed otherwise, lies 0.42 eV under this one's, so the barrier from there is that much higher.", "HSE06": 1.32, "HISS": 1.49, "r²SCAN": 1.32}], "agreement": {"margin": 0.05, "all methods": {"on_each_member's_sign": {"agree": 3, "disagree": 0}, "on_each_pair's_order": {"agree": 1, "disagree": 0, "too_close_to_tell": 2}}, "HISS against HSE06": {"on_each_member's_sign": {"agree": 3, "disagree": 0}, "on_each_pair's_order": {"agree": 1, "disagree": 0, "too_close_to_tell": 2}, "mean_difference": 0.15, "mean_absolute_difference_as_percent_of_the_mean_size": 11.2, "mean_absolute_difference_in_changes_between_members_as_percent_of_their_mean_size": 30.8}, "r²SCAN against HSE06": {"on_each_member's_sign": {"agree": 3, "disagree": 0}, "on_each_pair's_order": {"agree": 2, "disagree": 0, "too_close_to_tell": 1}, "mean_difference": 0.00667, "mean_absolute_difference_as_percent_of_the_mean_size": 0.5, "mean_absolute_difference_in_changes_between_members_as_percent_of_their_mean_size": 15.4}}}, {"quantity": "the reverse barrier, in eV", "methods_and_checks": ["Plane-wave PAW DFT, with waves that fade out about a cutoff of 510 eV and end at 561, the one k-point (¼, ¼, ¼) and 0.01 eV of Gaussian smearing. A learned potential proposed each route, and r²SCAN and HSE06 each relaxed its ends and its elastic band, unless a member's note says otherwise. The other hybrids are single points on HSE06's path, and the other functionals on r²SCAN's. Each member has its own lowest route, so the partner atoms can differ, as well as what the series changes. A route has a start and an end. Each is this route's own local minimum, with the reactants or the products side by side, and their lowest form can lie well under it. Against 10 measured activation energies of H₂'s reaction with dangling bonds and of the H's loss, with zero-point terms, HSE06 was 0.35 eV off on average (16% of their size). That missed our marks, but beat predicting no change between like cases. The others' mean misses were: HISS 0.36 eV (17%), r²SCAN 0.39 eV (18%). At the Si and Ge of a channel, its barriers counted from H₂ in the gas were on average 0.33 eV too low (21%), and its energies to free an H atom 0.48 eV too high (18%). Some of the measured barriers count from H₂ dissolved in the oxide, which could move that first error by 0.1 eV (6%) either way. Those are all in Si, SiGe, SiC or SiO₂, and no other material's, passivant's or step's energy was checked."], "members": [{"member": "25%: a vacancy of O, with amorphous InGa₃Zn₂O₈", "note": "In r²SCAN another route's end, with the products placed otherwise, lies 1.14 eV under this one's, so the barrier from there is that much higher.", "HSE06": 0.3, "HISS": 0.29, "r²SCAN": 0.24}, {"member": "50%: a vacancy of O, with amorphous InGaZnO₄", "note": "In r²SCAN the program warned that an end may lie above its minimum, which would make the barrier from it too low. In r²SCAN another route's end, with the products placed otherwise, lies 0.83 eV under this one's, so the barrier from there is that much higher. The two paths differ in whether O106–Hf162 and Zn43–O181 change, so some of the functionals' spread may come from that.", "HSE06": 0.4, "HISS": 0.42, "r²SCAN": 0.27}, {"member": "75%: a vacancy of O, with amorphous In₃GaZn₂O₈", "note": "In r²SCAN another route's start, with the reactants placed otherwise, lies 0.11 eV under this one's, so the barrier from there is that much higher. In r²SCAN another route's end, with the products placed otherwise, lies 0.42 eV under this one's, so the barrier from there is that much higher.", "HSE06": 0.18, "HISS": 0.16, "r²SCAN": 0.13}], "agreement": {"margin": 0.05, "all methods": {"on_each_member's_sign": {"agree": 3, "disagree": 0}, "on_each_pair's_order": {"agree": 2, "disagree": 0, "too_close_to_tell": 1}}, "HISS against HSE06": {"on_each_member's_sign": {"agree": 3, "disagree": 0}, "on_each_pair's_order": {"agree": 3, "disagree": 0}, "mean_difference": -0.00333, "mean_absolute_difference_as_percent_of_the_mean_size": 5.7, "mean_absolute_difference_in_changes_between_members_as_percent_of_their_mean_size": 18.2}, "r²SCAN against HSE06": {"on_each_member's_sign": {"agree": 3, "disagree": 0}, "on_each_pair's_order": {"agree": 2, "disagree": 0, "too_close_to_tell": 1}, "mean_difference": -0.08, "mean_absolute_difference_as_percent_of_the_mean_size": 27.3, "mean_absolute_difference_in_changes_between_members_as_percent_of_their_mean_size": 36.4}}}, {"quantity": "the reaction energy, in eV", "methods_and_checks": ["Plane-wave PAW DFT, with waves that fade out about a cutoff of 510 eV and end at 561, the one k-point (¼, ¼, ¼) and 0.01 eV of Gaussian smearing. A learned potential proposed each route, and r²SCAN and HSE06 each relaxed its ends and its elastic band, unless a member's note says otherwise. The other hybrids are single points on HSE06's path, and the other functionals on r²SCAN's. Each member has its own lowest route, so the partner atoms can differ, as well as what the series changes. A route has a start and an end. Each is this route's own local minimum, with the reactants or the products side by side, and their lowest form can lie well under it. Against 10 measured activation energies of H₂'s reaction with dangling bonds and of the H's loss, with zero-point terms, HSE06 was 0.35 eV off on average (16% of their size). That missed our marks, but beat predicting no change between like cases. The others' mean misses were: HISS 0.36 eV (17%), r²SCAN 0.39 eV (18%). At the Si and Ge of a channel, its barriers counted from H₂ in the gas were on average 0.33 eV too low (21%), and its energies to free an H atom 0.48 eV too high (18%). Some of the measured barriers count from H₂ dissolved in the oxide, which could move that first error by 0.1 eV (6%) either way. Those are all in Si, SiGe, SiC or SiO₂, and no other material's, passivant's or step's energy was checked."], "members": [{"member": "25%: a vacancy of O, with amorphous InGa₃Zn₂O₈", "note": "In r²SCAN another route's end, with the products placed otherwise, lies 1.14 eV under this one's, so the barrier from there is that much higher.", "HSE06": 1.11, "HISS": 1.25, "r²SCAN": 1.19}, {"member": "50%: a vacancy of O, with amorphous InGaZnO₄", "note": "In r²SCAN the program warned that an end may lie above its minimum, which would make the barrier from it too low. In r²SCAN another route's end, with the products placed otherwise, lies 0.83 eV under this one's, so the barrier from there is that much higher. The two paths differ in whether O106–Hf162 and Zn43–O181 change, so some of the functionals' spread may come from that.", "HSE06": 0.88, "HISS": 1.01, "r²SCAN": 1.0}, {"member": "75%: a vacancy of O, with amorphous In₃GaZn₂O₈", "note": "In r²SCAN another route's start, with the reactants placed otherwise, lies 0.11 eV under this one's, so the barrier from there is that much higher. In r²SCAN another route's end, with the products placed otherwise, lies 0.42 eV under this one's, so the barrier from there is that much higher.", "HSE06": 1.13, "HISS": 1.32, "r²SCAN": 1.2}], "agreement": {"margin": 0.05, "all methods": {"on_each_member's_sign": {"agree": 3, "disagree": 0}, "on_each_pair's_order": {"agree": 2, "disagree": 0, "too_close_to_tell": 1}}, "HISS against HSE06": {"on_each_member's_sign": {"agree": 3, "disagree": 0}, "on_each_pair's_order": {"agree": 2, "disagree": 0, "too_close_to_tell": 1}, "mean_difference": 0.153, "mean_absolute_difference_as_percent_of_the_mean_size": 14.7, "mean_absolute_difference_in_changes_between_members_as_percent_of_their_mean_size": 24.0}, "r²SCAN against HSE06": {"on_each_member's_sign": {"agree": 3, "disagree": 0}, "on_each_pair's_order": {"agree": 2, "disagree": 0, "too_close_to_tell": 1}, "mean_difference": 0.09, "mean_absolute_difference_as_percent_of_the_mean_size": 8.7, "mean_absolute_difference_in_changes_between_members_as_percent_of_their_mean_size": 20.0}}}]}